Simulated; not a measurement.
{"formula": "MgCu2", "space_group": "Fd-3m", "property": "sound speeds, the Debye temperature, and rough estimates of the thermal conductivity", "method": {"name": "Christoffel's equation for sound, starting from the crystal as relaxed in optB86b-vdW", "program": "VASP 6.6.1", "run_in": "optB86b-vdW", "by_quantity": ["Debye temperature, longitudinal speed of sound, transverse speed of sound: optB86b-vdW, from the elastic constants"], "in_general": "The elastic constants, from strained cells in the ground state's own method, give the speeds and the Debye temperature. Cahill's model gives the conductivity of a glass, and Slack's formula a rough one for the crystal, with no scattering calculated and the anharmonicity guessed from Poisson's ratio. In our test on 51 measured crystals, with r²SCAN's elastic constants, Slack's was typically off by a factor of 2.6, either way. The ground state's own program gives the stresses. Our own scripts fit the elastic constants to them, and apply the published formulas.", "as_run": ["The strained cells have a Gaussian smearing of 0.1 eV, on a k-mesh whose supercell is about 100 Å across."]}, "values": {"longitudinal_sound_speed_of_a_polycrystal_in_km/s": 5.01, "shear_sound_speed_of_a_polycrystal_in_km/s": 2.56, "Debye_mean_of_the_sound_speeds_in_km/s": 2.86, "highest_sound_speed_in_any_direction_in_km/s": 5.18, "lowest_sound_speed_in_any_direction_in_km/s": 2.23, "acoustic_impedance_of_a_polycrystal_in_MRayl": 29.4, "Debye_temperature_from_the_elastic_constants_in_K": 351, "least_lattice_thermal_conductivity_at_300_K_by_Cahill's_model_in_W/(m_K)": 0.86, "lattice_thermal_conductivity_at_300_K_by_Slack's_formula_in_W/(m_K)": null}, "structure": {"origin_choice": 2, "cell": {"a": 6.998}, "sites": [["Mg", "8a", 0.125, 0.125, 0.125], ["Cu", "16d", 0.5, 0.5, 0.5]], "relaxed_in": "optB86b-vdW", "starting_structure": "a measured one from the Crystallography Open Database"}, "notes_on_the_results": {"notes": ["Sound, from the elastic constants by VASP's optB86b-vdW: in a polycrystal 5.01 km/s lengthwise and 2.56 in shear, from a bulk modulus of 95.6 GPa, a shear modulus of 38.5 GPa and a density of 5.87 g/cm³. Its acoustic impedance is 29.4 MRayl.", "The three waves' speeds in km/s are 4.79, 2.81 and 2.81 along a. Over all directions they range from 2.23 to 5.18.", "Debye temperature: 351 K, from a mean speed of 2.86 km/s, which is over the single crystal's directions and weights the slowest waves most.", "Cahill's model gives 0.86 W/(m K) at 300 K for the conductivity that its lattice would have as a glass, which is roughly the least that it could have.", "In optB86b-vdW it is a metal, whose electrons carry and scatter heat, so Slack's estimate is left out.", "The strained cells have a Gaussian smearing of 0.1 eV, on a k-mesh whose supercell is about 100 Å across. A Gaussian smearing of 0.1 eV, as here, can hide a softness that comes from flat bands at the Fermi level, and this calculation tests neither that width nor its k-mesh."]}, "run_times": {"this_calculation": ["The learned potential PET-OMat, finite-difference Hessian to precondition DFT's relaxation, 2 runs (6 atoms): 7 s each on 4 vCPUs (AMD EPYC).", "VASP, optB86b-vdW relaxation in a fixed cell for the elastic constants, 2 runs (6 atoms, 21×21×21 k-mesh, 2 steps): 26 to 28 min each on 16 vCPUs (AMD EPYC).", "Together these used 14 vCPU-hours."]}}